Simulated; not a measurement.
{"formula": "ZrCuAgZn", "space_group": "F-43m", "property": "Bader charges", "method": {"name": "r²SCAN, with Bader's analysis of the density", "program": "our DFT code", "known_error": "In our tests on over 100 crystals, our DFT code's and VASP's mean charges of an element differed by 0.01 e in the median, and by about 0.3 e at most, in perchlorates, where our DFT code's match a calculation with all the electrons."}, "notes": ["A Bader charge is not an oxidation state: in a salt it's usually smaller, and in an alloy it also counts how the atoms share the space.", "Our own script averages the atoms' charges, and gives any maximum of the density on a bond between two like atoms of a non-metal or metalloid to those atoms.", "Electrons between the atoms, as in an electride, count as an atom's unless the density has a maximum there."], "structure": {"cell": {"a": 6.376}, "sites": [["Zr", "4a", 0, 0, 0], ["Cu", "4c", 0.25, 0.25, 0.25], ["Ag", "4d", 0.75, 0.75, 0.75], ["Zn", "4b", 0.5, 0.5, 0.5]], "relaxed_in": "r²SCAN", "starting_structure": "a calculated one from the Open Quantum Materials Database"}, "values": {"mean_charges_e": {"Zr": 1.55, "Cu": -0.65, "Ag": -0.86, "Zn": -0.05}, "mean_basin_volumes_Å3": {"Zr": 14.2, "Cu": 16.2, "Ag": 19.6, "Zn": 14.8}}, "ground_state": {"method": "r²SCAN", "program": "our DFT code", "energy_above_hull_meV_per_atom": 95, "magnetic_order": "none"}, "run_times": {"this_property": ["Our DFT code, r²SCAN single point with Bader charges (4 atoms, 15×15×15 k-mesh): 17 s on 4 vCPUs (Intel Xeon)."]}}